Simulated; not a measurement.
{"formula": "Mg2Sn3O8", "space_group": "C2/m", "property": "elastic stiffness", "method": {"name": "r²SCAN, from the stresses under strains of about 1% with the atoms relaxed, at 0 K", "program": "dft", "known_error": "In our tests of r²SCAN on semiconductors and insulators without moments, the bulk modulus was typically 6% from the measured one (167 crystals), and the shear modulus 4%, mostly too high (57)."}, "notes": ["The constants are the independent ones, in Voigt's notation, with x along a and y in the plane of a and b.", "The first three moduli are a polycrystal's, as Hill's means of Reuss's and Voigt's bounds, and they give the sound speeds and the Debye temperature. The hydrostatic bulk modulus is a single crystal's, in the limit of zero pressure. The minimum conductivity is Cahill's estimate of what vibrations alone would carry in the same solid fully disordered, at high temperature, and isn't the crystal's.", "An elastically stable crystal can still have unstable vibrations.", "The values leave out spin–orbit coupling.", "The remaining notes are on the crystal's structure and ground state.", "The gap in r²SCAN is typically 20 to 30% too narrow, by our tests."], "caution": "Some of these results are doubtful; see the notes after them.", "values": {"bulk_modulus_GPa": 128, "shear_modulus_GPa": 55.2, "young_modulus_GPa": 145, "poisson_ratio": 0.31, "elastically_stable": true, "elastic_constants_GPa": {"C11": 171, "C12": 50.7, "C13": 85.7, "C22": 303, "C23": 95.2, "C33": 265, "C44": 73.5, "C55": 57.5, "C66": 23.1, "C15": 20.6, "C25": -7.9, "C35": -21.4, "C46": -10.8}, "density_g_per_cm3": 5.47, "hydrostatic_bulk_modulus_GPa": 123, "bulk_modulus_bounds_GPa": [123, 134], "shear_modulus_bounds_GPa": [45.8, 64.6], "universal_anisotropy_index": 2.1, "bulk_over_shear_modulus": 2.32, "young_moduli_along_x_y_z_GPa": [128, 266, 191], "linear_compressibilities_along_x_y_z_per_TPa": [4.61, 2.04, 1.48], "longitudinal_sound_speed_km_per_s": 6.07, "transverse_sound_speed_km_per_s": 3.18, "mean_sound_speed_km_per_s": 3.55, "debye_temperature_K": 457, "minimum_lattice_thermal_conductivity_W_per_m_K": 1.3}, "structure": {"cell": {"a": 10.017, "b": 6.127, "c": 5.353, "beta": 100.27}, "sites": [["Mg", "4i", 0.2951, 0, 0.9226], ["Sn", "2a", 0, 0, 0], ["Sn", "4h", 0, 0.2576, 0.5], ["O", "4i", 0.1046, 0, 0.364], ["O", "4i", 0.3946, 0, 0.6333], ["O", "8j", 0.124, 0.2271, 0.8625]], "relaxed_in": "r²SCAN", "starting_structure": "a calculated one from the Materials Project"}, "ground_state": {"method": "r²SCAN", "program": "dft", "energy_above_hull_meV_per_atom": 90, "magnetic_order": "none"}, "notes_on_the_results": {"notes": ["The crystal is so anisotropic that its polycrystal's shear modulus, and what follows from that, is only a rough guide.", "The remaining notes are on the crystal's structure and ground state.", "Another structure of this formula, one from the Materials Project in space group P6_3mc, lies 24 meV per atom below the crystal."]}, "run_times": {"this_property": ["r²SCAN relaxation in a fixed cell for the elastic constants, 9 runs (13 atoms, 135 k-points): from 7 s (2 steps) to 17 s (4 steps) on 16 vCPUs (AMD EPYC), summing to 1.8 min."]}}